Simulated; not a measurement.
{"material": "amorphous Ge₁₄S₄₇Se₂₃Te₁₆", "nominal_atomic_percent": {"Ge": 14.0, "S": 47.0, "Se": 23.0, "Te": 16.0}, "how_its_cells_were_made": "A learned potential (a NEP) cooled 6 melts of about 100 atoms (starting temperature 1200 K) at 0.7 K/ps, under 0.3 GPa, and another, PET-MAD, annealed them. VASP, in r²SCAN+rVV10 without spin, then relaxed each glass's atoms and volume at 0 K. The melts were cooled under a load, which was chosen to bring six trial glasses near their measured densities. So fast a quench leaves more disorder than a real glass has, and the composition may really crystallise or unmix.", "cell": "Number 1 of 6. One cell's values scatter about the glass's.", "atoms_in_the_cell": {"Ge": 14, "S": 47, "Se": 23, "Te": 16}, "structure": {"method": "A learned potential's quench, last relaxed in r²SCAN+rVV10 by our DFT code.", "cubic_cell_side_angstrom": 14.28, "positions_angstrom": {"Ge": [[7.84, 8.26, 1.53], [12.36, 7.07, 3.28], [10.31, 8.65, 7.62], [1.25, 8.04, 2.35], [4.48, 8.37, 1.44], [14.21, 4.07, 9.47], [12.49, 7.35, 9.69], [9.27, 8.11, 4.58], [2.24, 10.59, 10.11], [13.2, 10.29, 11.43], [3.46, 10.57, 3.0], [2.89, 13.74, 11.22], [0.37, 12.81, 13.53], [8.47, 11.56, 0.67]], "S": [[8.41, 3.49, 11.46], [11.41, 5.08, 3.29], [10.52, 2.45, 0.72], [4.04, 12.51, 4.01], [12.41, 9.03, 8.23], [13.51, 8.05, 11.54], [9.11, 4.96, 12.78], [3.54, 12.36, 9.6], [2.53, 12.46, 13.02], [0.19, 13.29, 1.41], [8.2, 0.27, 7.84], [10.16, 6.9, 6.23], [2.68, 7.19, 0.87], [13.51, 5.89, 8.35], [1.26, 10.17, 3.05], [9.12, 8.17, 9.43], [12.66, 12.74, 6.64], [1.62, 1.77, 2.95], [7.24, 9.55, 11.44], [13.82, 7.35, 5.0], [9.32, 8.38, 14.1], [0.54, 3.94, 0.58], [2.17, 4.35, 9.26], [8.16, 9.82, 5.52], [10.2, 10.21, 0.11], [5.75, 13.12, 3.05], [4.12, 10.51, 0.88], [14.08, 0.44, 12.57], [1.87, 3.64, 2.07], [4.61, 0.76, 11.82], [0.36, 12.28, 6.51], [11.11, 10.73, 10.8], [13.54, 10.87, 13.56], [0.17, 11.46, 10.03], [6.06, 10.45, 12.82], [3.88, 4.19, 6.05], [10.05, 13.97, 10.63], [6.13, 7.29, 0.45], [3.16, 10.52, 6.61], [5.03, 5.74, 5.38], [1.24, 6.61, 4.1], [9.32, 13.31, 1.74], [7.88, 6.91, 3.34], [4.55, 8.7, 3.65], [5.2, 10.31, 6.51], [7.43, 10.33, 2.22], [9.76, 10.56, 6.6]], "Se": [[11.18, 1.92, 5.15], [10.71, 12.51, 12.13], [2.19, 0.15, 1.57], [6.19, 9.79, 9.48], [1.38, 14.1, 5.74], [0.86, 0.56, 10.59], [10.97, 8.98, 3.25], [11.46, 1.51, 10.94], [6.95, 12.42, 13.32], [6.23, 12.23, 6.91], [10.31, 6.37, 9.88], [2.61, 9.36, 12.14], [7.02, 4.97, 8.56], [4.76, 6.71, 11.26], [13.61, 2.36, 7.85], [9.99, 3.02, 9.98], [7.23, 11.89, 9.04], [13.44, 3.95, 11.62], [12.42, 0.59, 3.56], [5.86, 2.66, 3.23], [13.5, 7.58, 1.26], [5.01, 1.94, 8.47], [2.41, 7.26, 11.07]], "Te": [[9.58, 0.49, 14.0], [12.57, 4.01, 5.32], [1.97, 5.34, 7.03], [2.55, 8.79, 8.28], [8.7, 4.04, 0.68], [1.79, 1.45, 7.62], [4.93, 4.21, 11.54], [5.33, 0.81, 1.57], [8.13, 3.97, 6.36], [6.4, 0.6, 10.07], [11.67, 12.64, 4.42], [6.09, 6.9, 7.25], [1.96, 3.57, 12.81], [8.39, 2.21, 3.8], [6.84, 1.52, 6.36], [4.36, 3.87, 14.26]]}}, "density": {"method": "The volume that VASP's r²SCAN+rVV10 gave after the learned potential's quench.", "known_error": "It was about 4% under the measured density in 32 chalcogenide glasses and films.", "g_per_cm3": 3.64}, "thermal_conductivity": {"method": "Calculated by the harmonic theory of Allen and Feldman, in r²SCAN+rVV10 without spin, by our plane-wave PAW DFT code. That relaxed the cell's atoms again at its volume, to 0.003 eV/Å, and found its force constants by perturbation theory, at 300 eV and Γ. They were interpolated to 4×4×4 wavevectors. The long-ranged forces of the Born charges are left out in this cell, where the filled and empty levels at that k-point, which may be a defect's, lie within 0.5 eV, and the levels there are smeared by 0.05 eV. A mode's diffusivity sums its couplings to the others by the heat flux, and we gave that sum's delta function a Gaussian's standard deviation of 0.47 meV, which is four spacings of the lower half of the modes. The modes have Bose–Einstein statistics, and the structure is frozen at every temperature. Anharmonicity, the long free paths of sound waves, any electrons' heat and a film's interfaces are left out.", "known_error": "It usually reads low, and it failed its check on changes. For about 35 chalcogenide glasses and films at room temperature, it gave a median of about 0.75 of the measured value, and 0.6 to 1.15 for eight in ten. Most bulk selenides read about 0.7, as did Ge₂Sb₂Te₅, the best-measured film, while one laboratory's films and two Te-rich glasses mostly read high. It followed the changes among bulk Ge–Ga–Se glasses, but among like tellurides it did worse than assuming none. Other temperatures are unchecked, and many such glasses soften or crystallise below 600 K.", "cautions": ["Some of these results are doubtful; see the notes after them."], "at_300_k_w_per_m_k": 0.139, "along_x_y_and_z_at_300_k_w_per_m_k": [0.145, 0.14, 0.13], "by_temperature_w_per_m_k": {"100 K": 0.125, "150 K": 0.132, "200 K": 0.136, "250 K": 0.137, "300 K": 0.139, "400 K": 0.14, "500 K": 0.14, "600 K": 0.14}, "notes_on_the_results": {"cautions": ["In this cell, some interpolated modes away from Γ are imaginary, and are left out."]}}, "run_times": ["r²SCAN+rVV10 relaxation, perturbation theory and Allen–Feldman sums in our DFT code (100 atoms): 719 s on 16 vCPUs (AMD EPYC)."]}